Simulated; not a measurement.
{"formula": "Si2SeS3", "space_group": "Cm", "property": "orbital make-up of the electronic states", "method": {"name": "r²SCAN+rVV10, with Löwdin's projections of the states", "program": "our DFT code", "known_error": "In our tests on 61 crystals, our DFT code and VASP agreed within 0.05 eV on a centre and 1 point on a share nine times in ten, but another choice of orbitals often changes a share by 10 to 60% of itself, and typically moves a centre by 0.1 eV, or by 0.3 for an early metal's d and 0.7 for a metal's p."}, "notes": ["Our DFT code projects the states on free atoms' orbitals, made orthogonal by Löwdin's method, and our own script averages over energy, so counts and shares are approximate.", "A shell's centre is the mean energy of the middle 80% of its filled states, over all its element's atoms, and its marks are the means around their 10% and 90% points. Its count includes its share of the bonds, so a formally empty shell has one too.", "Energies are from the valence-band top, and states are counted down to −17 eV. A shell may have gaps between its marks, so its centre is a mean and needn't be a level. Weight in a distant band can pull a mark far out, and the centre too.", "The shares of the highest filled and the lowest empty state are means over any states that are degenerate with them. Those within 0.3 eV can differ, since a flatter band nearby can outweigh that state.", "These states are calculated without spin–orbit coupling, which would split Se 4p.", "The remaining notes are on the crystal's structure and ground state.", "The gap in r²SCAN+rVV10 is typically 20 to 30% too narrow, by our tests."], "caution": "Some of these results are doubtful; see the notes after them.", "structure": {"cell": {"a": 11.173, "b": 5.597, "c": 5.618, "beta": 119.97}, "sites": [["Si", "4b", 0, 0.2472, 0], ["Se", "2a", 0.3722, 0, 0.6461], ["S", "2a", 0.1181, 0, 0.9115], ["S", "2a", 0.6164, 0, 0.3186], ["S", "2a", 0.8865, 0, 0.1012]], "relaxed_in": "r²SCAN+rVV10", "starting_structure": "a calculated one from the Open Quantum Materials Database"}, "values": {"filled_shells": {"Si 3p": {"electrons_per_atom": 2.2, "centre_eV": null, "lower_mark_eV": null, "upper_mark_eV": -2.4}, "Se 4p": {"electrons_per_atom": 4.4, "centre_eV": -2.16, "lower_mark_eV": -5.6, "upper_mark_eV": -0.4}, "S 3p": {"electrons_per_atom": 4.5, "centre_eV": -2.74, "lower_mark_eV": -6.1, "upper_mark_eV": -0.8}}, "shares_within_0.3_eV_of_the_valence_band_top_percent": {"S 3p": 58, "Se 4p": 40, "the rest": 1}, "shares_within_0.3_eV_of_the_conduction_band_bottom_percent": {"S 3p": 29, "Se 4p": 14, "Si 3p": 13, "the rest": 44}, "shares_of_the_highest_filled_state_percent": {"S 3p": 61, "Se 4p": 38, "the rest": 1}, "shares_of_the_lowest_empty_state_percent": {"S 3p": 31, "Se 4p": 14, "Si 3p": 9, "the rest": 45}}, "ground_state": {"method": "r²SCAN+rVV10", "program": "our DFT code", "energy_above_hull_meV_per_atom": 13, "magnetic_order": "none"}, "notes_on_the_results": {"notes": ["Part of Si 3p lies far down, among the s bands, which pull its lower mark down to −13.5 eV, and can pull its centre too, which comes out at −6.67 eV, so neither is given as a value.", "The rest of the states lies in shells that aren't named, such as most elements' outer s, or in no orbital, as between the atoms. At the conduction-band bottom it is so large that the named shells are a poor description."]}, "run_times": {"this_property": ["Our DFT code, r²SCAN+rVV10 single point with density of states (6 atoms, 5×5×5 k-mesh, 12×12×12 k-mesh for the density of states): 23 s on 16 vCPUs (AMD EPYC)."]}}